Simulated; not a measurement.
{"formula": "Ta0.75V1.25O5", "space_group": "C2/c", "property": "random alloy", "of": {"alloy": "(Ta1-xVx)2O5", "x": 0.625}, "method": {"name": "r²SCAN on a special quasirandom cell of 112 atoms, at 0 K and without the entropy of mixing; the gap is HSE06's without spin–orbit coupling, self-consistent on one k-point, plus what a dense mesh adds in the end members, and with degenerate band edges averaged", "program": "The DFT code, and icet 4.0 for the arrangement", "known_error": "In our tests on 25 oxides of early transition metals to which it gave 2 to 4 eV, HSE06 missed the measured gap, mostly an edge of absorption, by 0.4 eV on average, and was usually too wide."}, "notes": ["The formation energy is relative to bcc V, bcc Ta and O₂ molecules.", "The V₂O₅ on the hull lies 12 meV per atom below a measured form, which is in space group Pmmn (COD 2020756).", "Coordinates of k are in the reciprocal axes of the conventional cell."], "caution": "Some of these results are doubtful; see the notes after them.", "structure": {"cell": {"a": 12.245, "b": 4.744, "c": 5.423, "beta": 103.81}, "sites": [[{"Ta": 0.375, "V": 0.625}, "8f", 0.1408, 0.2427, 0.2486], ["O", "4e", 0, 0.1103, 0.25], ["O", "8f", 0.1096, 0.4415, 0.9797], ["O", "8f", 0.2041, 0.0685, 0.6318]], "relaxed_in": "r²SCAN", "starting_structure": "one between the relaxed Ta2O5 and V2O5, both begun in the structure of Ta2O5, which is a calculated one from the Open Quantum Materials Database"}, "values": {"band_gap_eV": 3.07, "band_gap_with_spin_orbit_eV": 3.06, "gap_type": null, "bowing_at_this_x_eV": null, "end_members_gaps_in_this_structure_eV": {"Ta2O5": 4.73, "V2O5": 2.64}, "mixing_energy_meV_per_atom": 18.3, "interaction_parameter_eV_per_shared_site": 0.273, "formation_energy_eV_per_atom": -2.658, "density_g_per_cm3": 6.07, "volume_Å3_per_atom": 10.93, "volume_above_vegards_law_percent": 0.7}, "ground_state": {"method": "r²SCAN", "program": "dft", "energy_above_hull_meV_per_atom": 86}, "notes_on_the_results": {"notes": ["The conduction bottom has only 47% of its weight near k = (0.78, 0.01, −0.27), unlike an end member's, so the gap counts as neither direct nor indirect. It may be narrower in a larger cell.", "The bowing has no value, since a band edge is unlike the end members'. Taken as they stand, the gaps would give 1.71 eV.", "That figure is of the gap from near k = (0.33, 0.02, −0.11) to near k = (0.78, 0.01, −0.27), which is 4.84 eV in Ta2O5 and 2.64 in V2O5.", "Among measured and predicted phases the hull is of TaVO5 (Pnma) and V2O5 (P4/n), and lies 68 meV per atom below the end members in this structure, from which the mixing energy is taken.", "The structure is the supercell's average, in Ta2O5's symmetry, and the atoms lie up to 0.23 Å from its sites. A learned potential took the relaxation's first steps, and DFT finished it."]}, "run_times": {"this_property": ["r²SCAN single point, 3 runs (14 atoms): from 3 s (48 k-points) to 30 s (240 k-points) on 4 vCPUs (Intel Xeon), summing to 59 s.", "r²SCAN relaxation (14 atoms, 60 k-points, 6 steps): 5 s on 16 vCPUs (Intel Xeon).", "r²SCAN single point with band energies, 2 runs (14 atoms, 60 k-points): 5 s (bands at 39 k-points) and 8 s (bands at 134 k-points) on 16 vCPUs (Intel Xeon).", "r²SCAN single point with band energies (14 atoms, 60 k-points, bands at 17 k-points): 3 s on one H100 GPU.", "r²SCAN+SOC single point with band energies (14 atoms, 48 k-points, bands at 12 k-points): 3 s on one H100 GPU.", "The learned potential PET-OMat, first guess at the structure, which DFT may not use (14 atoms): 11 s on 4 vCPUs (Intel Xeon).", "r²SCAN single point, 4 runs (14 atoms): from 7 s (64 k-points) to 15 s (280 k-points) on 4 vCPUs (AMD EPYC), summing to 45 s.", "r²SCAN relaxation (14 atoms, 64 k-points, 7 steps): 12 s on 4 vCPUs (AMD EPYC).", "r²SCAN relaxation (112 atoms, 2×2×2 k-mesh, 7 steps): 83 s on 16 vCPUs (AMD EPYC).", "r²SCAN single point with band energies, 2 runs: 8 s (14 atoms, 64 k-points, bands at 149 k-points) and 32 s (112 atoms, 1 k-point, bands at 10 k-points) on 16 vCPUs (AMD EPYC).", "r²SCAN single point with band energies, 4 runs (14 atoms): from 5 s (8 k-points, bands at 7 k-points) to 9 s (64 k-points, bands at 20 k-points) on 4 vCPUs (AMD EPYC), summing to 28 s.", "The learned potential PET-MAD, relaxations of the shaken end members, with the choice of their supercell (112 atoms): 50 s on 4 vCPUs (AMD EPYC).", "HSE06 single point with band energies, 4 runs (14 atoms, bands at 7 k-points): from 10 s (64 k-points) to 19 s (8 k-points) on 16 vCPUs (AMD EPYC), summing to 58 s.", "icet and the learned potential PET-MAD, search for a special quasirandom structure, and its relaxation to start DFT from (112 atoms): 88 s on 4 vCPUs (AMD EPYC).", "r²SCAN+SOC single point with band energies, 2 runs (14 atoms, 8 k-points, bands at 7 k-points): 12 to 13 s each on 4 vCPUs (AMD EPYC).", "HSE06 single point with unfolded bands (112 atoms, 1 k-point, bands at 7 k-points): 42 min on 16 vCPUs (AMD EPYC).", "Together these used 12 vCPU-hours and 5 s of an H100.", "Of these, the runs added for a random alloy's supercell (methods run: r²SCAN, a learned potential, HSE06, r²SCAN+SOC) used 12 vCPU-hours and 3 s of an H100.", "A calculation may also rest on runs that weren't added for it.", "Its runs, timed or not, include those on its pure end members."]}}